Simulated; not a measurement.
{"material": "amorphous Ge₂₆Se₆₉Te₅", "nominal_atomic_percent": {"Ge": 26.0, "Se": 69.0, "Te": 5.0}, "how_its_cells_were_made": "A learned potential (a NEP) cooled 6 melts of about 100 atoms (starting temperature 1200 K) at 0.7 K/ps, under 0.3 GPa, and another, PET-MAD, annealed them. VASP, in r²SCAN+rVV10 without spin, then relaxed each glass's atoms and volume at 0 K. The melts were cooled under a load, which was chosen to bring six trial glasses near their measured densities. So fast a quench leaves more disorder than a real glass has, and the composition may really crystallise or unmix.", "cells": 6, "density": {"method": "The volume that VASP's r²SCAN+rVV10 gave after the learned potential's quench.", "known_error": "It was about 4% under the measured density in 32 chalcogenide glasses and films.", "g_per_cm3": 4.2}, "thermal_conductivity": {"method": "Calculated by the harmonic theory of Allen and Feldman, in r²SCAN+rVV10 without spin, by our plane-wave PAW DFT code. That relaxed each cell's atoms again at its volume, to 0.003 eV/Å, and found its force constants by perturbation theory, at 300 eV and Γ. They were interpolated to 4×4×4 wavevectors, with the long-ranged forces of the Born charges. A mode's diffusivity sums its couplings to the others by the heat flux, and we gave that sum's delta function a Gaussian's standard deviation of 0.38 to 0.39 meV, which is four spacings of the lower half of the modes. The modes have Bose–Einstein statistics, and the structure is frozen at every temperature. Anharmonicity, the long free paths of sound waves, any electrons' heat and a film's interfaces are left out.", "known_error": "It usually reads low, and it failed its check on changes. For about 35 chalcogenide glasses and films at room temperature, it gave a median of about 0.75 of the measured value, and 0.6 to 1.15 for eight in ten. Most bulk selenides read about 0.7, as did Ge₂Sb₂Te₅, the best-measured film, while one laboratory's films and two Te-rich glasses mostly read high. It followed the changes among bulk Ge–Ga–Se glasses, but among like tellurides it did worse than assuming none. Other temperatures are unchecked, and many such glasses soften or crystallise below 600 K.", "numerical_tests": "In tests on about ten chalcogenide cells, another k-point moved the value at 300 K by up to 4%, and the recommended 500 eV by about 1% at most. Leaving out the Born charges' forces lowered it by 2 to 6%. VASP's force constants, with our own sum, gave 7% more in one cell. Twice the atoms moved GeSe₂'s by −1 ± 3%.", "at_300_k_w_per_m_k": 0.135, "its_standard_error_over_the_cells": 0.001, "by_cell_at_300_k_w_per_m_k": {"1": 0.134, "2": 0.135, "3": 0.137, "4": 0.141, "5": 0.13, "6": 0.133}, "thermal_diffusivity_at_300_k_mm2_per_s": 0.109, "by_temperature_w_per_m_k": {"100 K": 0.119, "150 K": 0.128, "200 K": 0.132, "250 K": 0.134, "300 K": 0.135, "400 K": 0.136, "500 K": 0.137, "600 K": 0.137}}, "minimum_thermal_conductivity": {"method": "Cahill and Pohl's formula, for comparison, with the speeds of sound from Voigt's averages of VASP's r²SCAN+rVV10 elastic constants. For those a learned potential proposed how the ions follow a strain.", "known_error": "It reads high. For about 35 chalcogenides, the value at 300 K was a median 1.3 times the measured one, and 1.1 to 2.1 for eight in ten. Such cells' Young's moduli average about 14% under the measured ones, so the speeds are probably a little low.", "longitudinal_and_transverse_speeds_km_per_s": [2.07, 1.13], "at_300_k_w_per_m_k": 0.24, "at_high_temperature_w_per_m_k": 0.24}, "thermodynamics": {"method": "Our harmonic sums over the same r²SCAN+rVV10 modes of our DFT code, at constant volume.", "known_error": "They weren't checked against measurements. They leave out anharmonicity, expansion, the glass transition and the configurational entropy.", "heat_capacity_j_per_g_k": {"100 K": 0.212, "150 K": 0.254, "200 K": 0.276, "250 K": 0.288, "300 K": 0.295, "400 K": 0.303, "500 K": 0.306, "600 K": 0.308}, "vibrational_entropy_at_300_k_j_per_k_and_mole_of_atoms": 40.8, "zero_point_energy_mev_per_atom": 27.9}, "vibrations": {"method": "Our sums over the same harmonic r²SCAN+rVV10 modes and Allen–Feldman diffusivities of our DFT code, with the cells pooled. A participation ratio is 1 where all atoms share a mode's energy equally.", "known_error": "They weren't checked against measurements. In four cells of various glasses, VASP's wavenumbers agreed within about 5 cm⁻¹ (root mean square). So small a cell describes the lowest band poorly, and overstates a localised mode's participation ratio.", "columns": ["per cent of the modes", "their mean diffusivity in mm²/s", "per cent of the conductivity at 300 K", "their mean participation ratio at Γ", "per cent of the infrared intensity at Γ, by the Born charges of every cell"], "by_wavenumber_per_cm": {"0 to 20": [3.3, 0.391, 12.5, 0.38, 0.1], "20 to 40": [8.4, 0.271, 22.1, 0.44, 0.4], "40 to 60": [9.7, 0.196, 18.5, 0.44, 0.8], "60 to 80": [10.8, 0.152, 15.7, 0.43, 1.5], "80 to 100": [10.4, 0.113, 11.3, 0.42, 2.5], "100 to 120": [8.3, 0.075, 5.9, 0.38, 2.6], "120 to 140": [5.2, 0.058, 2.8, 0.27, 1.8], "140 to 160": [2.0, 0.018, 0.3, 0.2, 0.3], "160 to 180": [1.1, 0.009, 0.1, 0.06, 1.7], "180 to 200": [5.6, 0.014, 0.7, 0.12, 3.6], "200 to 220": [4.5, 0.011, 0.5, 0.09, 3.8], "220 to 240": [3.3, 0.008, 0.2, 0.07, 7.1], "240 to 260": [6.5, 0.044, 2.5, 0.17, 34.3], "260 to 280": [8.1, 0.048, 3.3, 0.19, 19.7], "280 to 300": [6.6, 0.037, 2.0, 0.18, 9.6], "300 to 320": [5.7, 0.031, 1.4, 0.15, 9.2], "320 to 340": [0.6, 0.013, 0.1, 0.07, 0.9]}}, "dielectric_response": {"method": "Perturbation theory in r²SCAN+rVV10 by our DFT code, on one shifted k-point, with the ions' part from the harmonic modes at Γ. One soft mode can dominate that part in a cell, so these are medians over every cell.", "known_error": "These weren't checked against measurements, and defect levels in a quenched cell's gap can inflate them. In 99 chalcogenide cells the electronic constant was a median 6% above that of a method in VASP, and the static one 9%.", "electronic_dielectric_constant": 6.37, "static_dielectric_constant": 8.23, "mean_born_charges_e": {"Ge": 2.34, "Se": -0.93, "Te": 0.69}}, "run_times": ["r²SCAN+rVV10 relaxation, perturbation theory with a field and Allen–Feldman sums in our DFT code, 6 runs (100 atoms): 1,044 to 1,239 s each on 16 vCPUs (AMD EPYC)."]}